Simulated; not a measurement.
{"formula": "BaNiFeF7", "space_group": "Cc", "property": "magnetic ordering temperature, exchange couplings and magnons", "method": {"name": "r²SCAN+U (U = 2.4 eV on Ni and 2.5 eV on Fe) fit to collinear orders' energies, with a classical Monte Carlo", "program": "The DFT code and UppASD 6.0.2", "known_error": "On oxides and fluorides with a U it was mostly too low, and came within a quarter of the measured ordering temperature for 7 of 9 in our first test but only 1 of 11 in a second, where it gave 0.1 to 2 times the measured one, and it was far too high for a ferromagnetic iodide."}, "notes": ["The couplings are from the energies of collinear orders, with the relaxed crystal held. 13 runs were made, in cells of up to 40 atoms. The k-meshes have 20 to 36 points.", "The magnons are from linear spin-wave theory without anisotropy.", "The Curie–Weiss temperature is much rougher than an ordering temperature, and can have the wrong sign where couplings compete.", "A coupling's neighbours are the number of such pairs that an atom of its first site has, on average.", "With a U the couplings and magnons may still be too strong. Classical spins order too low, which can hide that in the temperature.", "The remaining notes are on the crystal's structure and ground state.", "In our tests on five chlorides and bromides, the gap in r²SCAN with a U was up to 1.5 eV too narrow. We have tested no fluoride, whose gap may be several eV too narrow.", "r²SCAN+U can choose the wrong magnetic order, or give one to a crystal that really has none."], "structure": {"cell": {"a": 10.822, "b": 9.839, "c": 5.569, "beta": 117.77}, "sites": [["Ba", "4a", 0, 0.1808, 0], ["Ni", "4a", 0.1925, 0.3968, 0.6271], ["Fe", "4a", 0.3164, 0.1139, 0.8651], ["F", "4a", 0.0018, 0.3085, 0.507], ["F", "4a", 0.1271, 0.4415, 0.2412], ["F", "4a", 0.139, 0.0415, 0.7683], ["F", "4a", 0.2581, 0.2796, 0.9809], ["F", "4a", 0.2576, 0.2119, 0.5267], ["F", "4a", 0.3745, 0.0461, 0.2374], ["F", "4a", 0.3807, 0.4586, 0.7348]], "relaxed_in": "r²SCAN+U (U = 2.4 eV on Ni and 2.5 eV on Fe)", "starting_structure": "a calculated one from the Open Quantum Materials Database"}, "values": {"neel_temperature_K": 33, "mean_field_temperature_K": 118, "curie_weiss_temperature_K": -118, "model_keeps_the_order": true, "magnon_bandwidth_meV": 14, "fastest_magnon_speed_km_per_s": 4.1, "slowest_magnon_speed_km_per_s": 1.8, "mean_spins_with_what_they_induce_μB": {"Ni": 2.0, "Fe": 5.0}, "chief_couplings": [{"pair": "Ni–Fe", "distance_Å": 3.11, "neighbours": 1, "spins": "opposed", "J_meV": -1.3}, {"pair": "Ni–Fe", "distance_Å": 3.63, "neighbours": 1, "spins": "opposed", "J_meV": -6.8}, {"pair": "Ni–Fe", "distance_Å": 4.8, "neighbours": 1, "spins": "parallel", "J_meV": -0.18}, {"pair": "Ni–Fe", "distance_Å": 5.28, "neighbours": 1, "spins": "parallel", "J_meV": -0.11}, {"pair": "Ni–Fe", "distance_Å": 5.38, "neighbours": 1, "spins": "parallel", "J_meV": -0.09}, {"pair": "Ni–Ni", "distance_Å": 3.45, "neighbours": 2, "spins": "opposed", "J_meV": -0.32}, {"pair": "Fe–Fe", "distance_Å": 3.57, "neighbours": 2, "spins": "opposed", "J_meV": -14.3}]}, "ground_state": {"method": "r²SCAN+U", "program": "dft", "energy_above_hull_meV_per_atom": 12, "magnetic_order": "antiferromagnetic"}, "notes_on_the_results": {"notes": ["They are fitted to E = −Σ J e·e over pairs of unit vectors, so a positive J favours parallel spins. There are 7 couplings, out to 5.4 Å, which take in those of longer bonds. The fit misses the energies by 0.01 meV per spin, where those energies span 23 meV per spin.", "All of one atom's couplings add up to: Ni +8.32, Fe +36.3 meV. In such a sum each counts as positive where it favours this order. In the model, parallel spins lie 23 meV per spin above this order, with the structure held.", "In the model this order is stable against every small turn, so no spiral, canting or other order lies lower.", "With the same couplings, quantum spins that all had one S would have mean-field and Curie–Weiss temperatures (S + 1)/S times as large as these classical ones. But the model's moments differ in size, and if the real spins do too, no such factor holds."]}, "run_times": {"this_property": ["r²SCAN+U single point, 11 runs (spin-polarised): from 17 s (20 atoms, 36 k-points) to 57 s (40 atoms, 24 k-points) on 16 vCPUs, summing to 4.8 min.", "r²SCAN+U single point, 2 runs (20 atoms, 36 k-points, spin-polarised): 35 to 36 s each on 4 vCPUs (AMD EPYC).", "UppASD, classical Heisenberg Monte Carlo temperature scan with the model's ground state and spin waves (8 spins and 28 couplings per cell, supercells of some thousands of spins): 20 s on 16 vCPUs (AMD EPYC).", "Together these used 88 vCPU-minutes."]}}